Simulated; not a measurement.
{"formula": "Sr2NbN3", "space_group": "C2/c", "property": "point defect", "of": {"defect": "interstitial H"}, "method": {"name": "HSE06 supercell at one k-point, with the atoms held where r²SCAN left them after a search in PBEsol, and corrected for its size", "program": "VASP 6.6.1, with our DFT code for the band gap and the permittivities, and pydefect 0.10.1 for the correction", "known_error": "Hydrogen's levels were 0.09 eV from measured ones on average in eight semiconductors, though in wide gaps it came out deep where a shallow state is also seen."}, "notes": ["Charges from +1 to −1 were calculated, in a supercell of 72 atoms whose images lie 10.6 Å apart. There, at one mean-value k-point, away from Γ, VASP relaxed eleven defect structures with PBEsol, and then, with r²SCAN, the best at each charge that the defect held. A relaxation stops, often at its first step in the second functional, once it is predicted to gain under 4 meV more in the first or 8 meV in the second, and that gain is counted. One that runs out of steps may have up to 50 meV left. The size correction (after Kumagai and Oba) uses a static permittivity of 13.2 to 16.3 by axis.", "Only its likeliest places were calculated, so a lower one may have been missed. Only the nearest neighbours are listed, so longer bonds may be left out.", "The remaining notes are on the crystal's structure and ground state.", "The gap in r²SCAN is typically 20 to 30% too narrow, by our tests."], "caution": "Some of these results are doubtful; see the notes after them.", "values": {"host_band_gap_eV": 3.36, "stable_charges": [1, -1], "transition_levels": [{"charges": "+1/-1", "above_valence_band_eV": 2.32, "below_conduction_band_eV": 1.04}]}, "structure": {"cell": {"a": 6.022, "b": 11.237, "c": 12.567, "beta": 92.53}, "sites": [["Sr", "8f", 0.2301, 0.1157, 0.4227], ["Sr", "8f", 0.2414, 0.2017, 0.8578], ["Nb", "8f", 0.2333, 0.4987, 0.3368], ["N", "4e", 0, 0.5874, 0.25], ["N", "4e", 0, 0.998, 0.25], ["N", "8f", 0.1669, 0.338, 0.3749], ["N", "8f", 0.2097, 0.0929, 0.0406]], "relaxed_in": "r²SCAN", "starting_structure": "a calculated one from the Materials Project"}, "ground_state": {"method": "r²SCAN", "program": "our DFT code", "energy_above_hull_meV_per_atom": 0, "magnetic_order": "none"}, "notes_on_the_results": {"notes": ["VASP then ran HSE06 on four of the defect's structures and on the perfect cell, with the atoms held. Those are the states that were stable in r²SCAN or might become so, and the hybrid hasn't tested any other charge. The valence-band top is the perfect cell's highest level, moved by r²SCAN's step from its k-point to the true top, and the gap of 3.4 eV is HSE06's by our DFT code.", "As the Fermi level rises through the gap, the defect's charge goes from +1 to −1. (+1/−1) lies 2.32 eV above the valence-band top and 1.04 eV below the conduction-band bottom. It takes more than one electron at once (negative U), and there the charge 0 lies 0.36 eV higher.", "Counting from the valence-band top, the study from r²SCAN's energies, in the same gap, has (+1/−1) at 2.26 eV.", "At a charge of +1, it has 1 N at 1.02 Å. At a charge of −1, it has 2 Nb at 1.91 to 2.24 Å, 2 Sr at 2.15 to 2.31 Å and 1 N at 2.31 Å.", "HSE06 often makes so wide a gap too narrow, by a few tenths of an eV or, in the widest, by over 2 eV, so levels may lie further from one edge or both than is given, and one just inside the true gap may be missed.", "The remaining notes are on the crystal's structure and ground state.", "Learned potentials relaxed some other structures of this formula and put them higher, and DFT didn't calculate them, so one may still be lower."]}, "run_times": {"this_property": ["Our DFT code, r²SCAN single point (24 atoms, 24 k-points): 12 s on 4 vCPUs (AMD EPYC).", "Our DFT code, HSE06 single point with band energies (24 atoms, 24 k-points, bands at 6 k-points): 3.8 min on 16 vCPUs (AMD EPYC).", "Our DFT code, r²SCAN single point with band energies (24 atoms, 50 k-points, bands at 4 k-points): 10 s on 16 vCPUs (AMD EPYC).", "Our DFT code, r²SCAN DFPT Γ-point phonons, permittivity and Born charges with their ground state (24 atoms, 40 k-points, further k-points of its own for the field's response): 2.0 min on 16 vCPUs (AMD EPYC).", "pydefect, finite-size charge corrections, 19 runs: 2 to 5 s each on 4 vCPUs (AMD EPYC), summing to 54 s.", "Its runs, timed or not, include those on the perfect crystal, and the semilocal search for the defect's structures."]}}